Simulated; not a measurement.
{"formula": "BaAg2Ge2", "space_group": "I4/mmm", "property": "surface energy and work function", "of": {"face": "(0 0 1)", "terminations": ["Ba, with Ge at 1.25 Å beneath it as cut", "Ge, with 2 Ag at 1.43 Å beneath it as cut"]}, "method": {"name": "r²SCAN on a slab", "program": "dft", "known_error": "In our r²SCAN tests, work functions were 0.2 eV too low on average and up to 0.7 (37 faces of 16 crystals), and five elements' mean surface energies within 21% of measurement; compounds' are untested."}, "notes": ["The surface stress is rough: in our test on one face of a metal, it went from 0.8 to 1.9 N/m with the mesh and the thickness.", "The cut breaks 18.7 Ba–Ag (3.54 Å), 18.7 Ba–Ge (3.51 Å) and 4.7 Ge–Ge (2.51 Å) bonds per nm², for the two new faces together.", "The slab's two sides differ, so its energy and stress are their means, and any pair of numbers is in the order of the terminations.", "The slab is bare and stoichiometric. A learned potential (PET-OMat) chose its cut and starting positions, from which r²SCAN relaxed it, with its middle held. A reconstruction may have been missed, and no other thickness was tried."], "caution": "Some of these results are doubtful; see the notes after them.", "values": {"mean_surface_energy_J_per_m2": 1.02, "work_function_eV": [1.9, 4.54], "mean_tensile_surface_stress_averaged_over_directions_N_per_m": -0.6, "outer_atoms_move_out_from_slab_middle_A": [{"Ba": -0.2}, {"Ge": -0.65}]}, "structure": {"cell": {"a": 4.63, "c": 10.726}, "sites": [["Ba", "2a", 0, 0, 0], ["Ag", "4d", 0, 0.5, 0.25], ["Ge", "4e", 0, 0, 0.3831]], "relaxed_in": "r²SCAN", "starting_structure": "a measured one from the Crystallography Open Database", "slab": {"atoms": 30, "thickness_A": 16.1, "surface_cell": {"a": 4.63, "b": 9.26, "gamma": 90.0}}}, "ground_state": {"method": "r²SCAN", "program": "dft", "energy_above_hull_meV_per_atom": 17, "magnetic_order": "none"}, "notes_on_the_results": {"notes": ["Relaxing doubles the face's cell.", "It moves Ge atoms by up to 1.2 Å, so the values are of a face that has rearranged, and may no longer end as it was cut.", "Another cut of this face gives 1.01 J/m².", "Another cut of this face gives 0.94 J/m²."]}, "run_times": {"this_property": ["The learned potential PET-OMat, first guess at the structure, which DFT may not use (5 atoms): 9 s on 4 vCPUs (AMD EPYC).", "The learned potential PET-OMat, screening and relaxations of candidate slabs, 3 runs (at most 112 atoms): from 41 s (1 face) to 4.1 min (12 faces) on 16 vCPUs, summing to 5.7 min.", "r²SCAN relaxation in a fixed cell, 6 runs (cell with vacuum): from 53 s (20 atoms, 64 k-points, 4 steps) to 89 s (30 atoms, 32 k-points, 5 steps) on 16 vCPUs (AMD EPYC), summing to 6.4 min.", "r²SCAN single point, 9 runs: from 38 s (10 atoms, 864 k-points) to 1.8 min (40 atoms, 54 k-points, cell with vacuum) on 16 vCPUs (AMD EPYC), summing to 9.4 min.", "r²SCAN single point, 2 runs (5 atoms): 52 s (2,304 k-points) and 94 s (1,944 k-points) on 4 vCPUs (AMD EPYC).", "Together these used 5.9 vCPU-hours.", "These runs were for 6 cuts of its faces together."]}}